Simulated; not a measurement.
{"formula": "IrCuZn4", "space_group": "Cmcm", "property": "relaxed structure and formation energy", "method": {"name": "r²SCAN", "program": "dft", "known_error": "On alloys and other crystals with few anions or none in our tests, it missed measured formation enthalpies by 0.05 eV per atom and volumes by 1.5% on average. Its competing phases and elements may have used any of our builds. Put on one zero, their energies agreed within 0.13 meV per atom in nine of ten, but about one magnetic run in fifty ended in another state."}, "notes": ["The values with spin–orbit coupling rest on a further run, with no atom moved. All the others leave it out.", "The hull is built from a list of measured and predicted phases of these elements, in the same method. Most of those were relaxed by a learned potential and then loosely by DFT, which in a few left the potential's cell as it was.", "In our tests the cohesive energies of 22 transition metals missed by 0.4 eV per atom on average, and a compound carries its elements' errors in proportion.", "The states at the Fermi level are averaged over about 0.1 eV.", "A label such as Zn1 counts that element's sites, in the structure's order.", "The formation energy is relative to fcc Ir, fcc Cu and hcp Zn.", "Our list of phases has no other structure of this formula, so none was compared."], "caution": "Some of these results are doubtful; see the notes after them.", "values": {"formation_energy_eV_per_atom": -0.183, "energy_above_hull_meV_per_atom": 45, "cohesive_energy_eV_per_atom": 3.0, "band_gap_eV": 0.0, "states_at_fermi_level_per_eV_per_atom": 0.22, "unenhanced_sommerfeld_coefficient_mJ_per_K2_per_mol_of_atoms": 0.52, "density_g_per_cm3": 10.8, "volume_Å3_per_atom": 13.25, "magnetic_order": "none", "formation_energy_with_spin_orbit_eV_per_atom": -0.177, "band_gap_with_spin_orbit_eV": 0.0, "states_at_fermi_level_with_spin_orbit_per_eV_per_atom": 0.22, "dimensions_of_bonding": 3, "is_polar": false, "nearest_neighbours_Å": {"Cu–Zn": 2.43, "Ir–Zn": 2.59}, "neighbours": {"Ir": "11 Zn at 2.59 to 2.98 Å and 3 Cu (2 at 2.67 and 1 at 3.01 Å)", "Cu": "6 Zn (2 at 2.43, 2 at 2.48 and 2 at 2.50 Å) and 3 Ir (2 at 2.67 and 1 at 3.01 Å)", "Zn1": "2 Cu at 2.50 Å, 2 Ir at 2.59 Å and 8 Zn (4 at 2.64 and 4 at 2.91 Å)", "Zn2": "2 Cu at 2.43 Å, 8 Zn (2 at 2.58, 2 at 2.69 and 4 at 2.91 Å) and 3 Ir (2 at 2.69 and 1 at 2.98 Å)", "Zn3": "1 Cu at 2.48 Å, 6 Zn at 2.53 to 2.69 Å and 3 Ir (1 at 2.68 and 2 at 2.78 Å)"}, "lowest_mixture_of_other_formulas": [{"formula": "IrCu2Zn4", "space_group": "I4/mmm", "share_of_atoms": 0.583, "formation_energy_eV_per_atom": -0.211, "structure_is_from": "our own calculations"}, {"formula": "IrZn4", "space_group": "C2/c", "share_of_atoms": 0.417, "formation_energy_eV_per_atom": -0.25, "structure_is_by_analogy": true}], "energy_above_that_mixture_meV_per_atom": 45}, "structure": {"cell": {"a": 4.125, "b": 9.4, "c": 8.202}, "sites": [["Ir", "4c", 0, 0.1684, 0.25], ["Cu", "4c", 0, 0.8483, 0.25], ["Zn", "4a", 0, 0, 0], ["Zn", "4c", 0, 0.4853, 0.25], ["Zn", "8f", 0, 0.3255, 0.5224]], "relaxed_in": "r²SCAN", "before_relaxation": {"source": "a calculated one from the Alexandria database", "space_group": "Cmcm", "cell": {"a": 3.899, "b": 10.983, "c": 7.809}, "sites": [["Ir", "4c", 0, 0.1612, 0.25], ["Cu", "4c", 0, 0.8378, 0.25], ["Zn", "4a", 0, 0, 0], ["Zn", "4c", 0, 0.4975, 0.25], ["Zn", "8f", 0, 0.3263, 0.5066]]}}, "notes_on_the_results": {"notes": ["DFT reaches this structure both by itself and after a learned potential has taken the relaxation's first steps. No distortion of lower symmetry was looked for, except any that an order of spins or orbitals brings, so the crystal may be unstable against one.", "The crystal's relaxation moved far from the starting structure.", "No lower state came from starting with parallel or opposed spins."]}, "run_times": {"relaxation_and_ground_state": ["The learned potential PET-MAD, first guess at the structure, which DFT may not use (12 atoms): 16 s on 4 vCPUs (Intel Xeon).", "r²SCAN single point, 8 runs (12 atoms): from 9 s (240 k-points, light settings) to 31 s (240 k-points, spin-polarised, light settings) on 4 vCPUs (AMD EPYC), summing to 2.2 min.", "r²SCAN single point, 5 runs: from 8 s (12 atoms, 576 k-points) to 20 s (24 atoms, 150 k-points, spin-polarised, light settings) on 16 vCPUs, summing to 73 s.", "r²SCAN relaxation, 2 runs (12 atoms): 9 s (240 k-points, 6 steps) and 13 s (576 k-points, 4 steps) on 16 vCPUs (AMD EPYC).", "r²SCAN relaxation, 2 runs (12 atoms): 16 s (120 k-points, 3 steps) and 17 s (96 k-points, 7 steps) on 4 vCPUs (AMD EPYC).", "r²SCAN single point with band energies (12 atoms, 320 k-points, bands at 238 k-points): 18 s on 16 vCPUs (AMD EPYC).", "r²SCAN single point with density of states (12 atoms, 108 k-points, 864-point k-mesh for the density of states): 9 s on 16 vCPUs (AMD EPYC).", "r²SCAN+SOC single point with density of states (12 atoms, 108 k-points, 864-point k-mesh for the density of states): 28 s on 16 vCPUs (Intel Xeon).", "Together these used 52 vCPU-minutes."]}}